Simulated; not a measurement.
{"formula": "MgNbRu2", "space_group": "P4/mmm", "property": "electric field gradients and quadrupole couplings", "method": {"name": "r²SCAN", "program": "dft", "known_error": "In our tests on 74 crystals, 83 quadrupole couplings of various elements lay typically 10% from the measured ones, and within 25% four times in five, though small ones can be far off."}, "notes": ["The gradients are for atoms at rest. Vzz is the tensor's principal value of largest size. A coupling is the size of eQVzz/h, for the isotope's tabulated quadrupole moment Q (Stone, IAEA, INDC(NDS)-0833, 2021)."], "caution": "Some of these results are doubtful; see the notes after them.", "values": {"sites": {"Mg": {"Vzz_1e21_V_per_m2": 0.02}, "Nb": {"Vzz_1e21_V_per_m2": -2.19, "asymmetry": 0.0, "Vzz_axis": "along c", "isotope": "93Nb", "quadrupole_coupling_size_MHz": 17.0, "highest_NQR_line_MHz": 2.83}, "Ru": {"Vzz_1e21_V_per_m2": -5.65, "asymmetry": 0.01, "isotope": "101Ru", "quadrupole_coupling_size_MHz": 62.9, "highest_NQR_line_MHz": 18.9}}}, "structure": {"cell": {"a": 4.376, "c": 3.151}, "sites": [["Mg", "1a", 0, 0, 0], ["Nb", "1c", 0.5, 0.5, 0], ["Ru", "2e", 0, 0.5, 0.5]], "relaxed_in": "r²SCAN", "starting_structure": "a calculated one from the Open Quantum Materials Database"}, "ground_state": {"method": "r²SCAN", "program": "dft", "energy_above_hull_meV_per_atom": 54, "magnetic_order": "none"}, "notes_on_the_results": {"notes": ["By Löwdin's projections, Nb's d orbitals hold 4.21 electrons, and dxy + dx²−y² − (dxz + dyz)/2 − dz² is −0.06, with z along the axis of Vzz. These counts move charge from anions to cations, so they compare only between sites with like neighbours, and to about 0.03 electron. A positive imbalance makes Vzz more positive, but uneven p orbitals, which aren't counted, often outweigh it.", "At Mg and Ru, a coarser mesh of k-points may change the gradient by up to a quarter, or by 0.04 × 10²¹ V/m² where it is small.", "At Mg the asymmetry comes out as 0.00, and 25Mg's coupling and highest NQR line as 0.113 and 0.034 MHz. Only Vzz is given as a value, and it shows only that the gradient is near zero, since in a metal so small a one may be mostly the k-mesh's noise.", "The remaining notes are on the crystal's structure and ground state.", "The crystal lies 54 meV per atom above another structure of this formula, one from OQMD in space group P4/mmm too but with its atoms arranged differently."]}, "run_times": {"this_property": ["r²SCAN single point with electric field gradients (4 atoms, 16,200 k-points): 12 s on 16 vCPUs (AMD EPYC).", "r²SCAN single point with electric field gradients (4 atoms, 6,084 k-points): 22 s on 4 vCPUs (Intel Xeon).", "r²SCAN single point (4 atoms, 3,388 k-points): 15 s on 4 vCPUs (Intel Xeon).", "Together these used 5.7 vCPU-minutes."]}}